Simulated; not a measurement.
{"formula": "MgV5O12", "space_group": "P1", "property": "band gap and magnetic moments under pressure", "method": {"name": "r²SCAN+U (U = 1 eV on V), from cells of slightly less and more volume with the shape and atoms relaxed, at 0 K", "program": "dft", "known_error": "In our tests of r²SCAN on nine mostly stiff crystals without moments, the gap's dE/d ln V was on average 1.0 eV from the measured one and its dE/dP 7 meV per GPa, though a soft crystal's error per GPa can be many times that, and those tests say nothing of a magnet's slopes."}, "notes": ["The remaining notes are on the crystal's structure and ground state.", "r²SCAN+U can choose the wrong magnetic order, or give one to a crystal that really has none.", "A U can give moments to a compound with one d electron that really has none, as it does the metal SrVO₃, and VO₂, whose ions really pair."], "caution": "The crystal's structure or ground state is in some doubt; see the notes after the results.", "values": {"gap_slope_with_pressure_meV_per_GPa": -15.8, "gap_slope_with_log_volume_eV": 1.97, "least_direct_gap_slope_with_log_volume_eV": null, "log_moment_slope_with_log_volume": 0.23, "hydrostatic_bulk_modulus_GPa": 124}, "structure": {"cell": {"a": 4.841, "b": 5.22, "c": 7.583, "alpha": 96.5, "beta": 90.12, "gamma": 90.26}, "sites": [["Mg", "1a", -0.001, 0.0017, -0.0021], ["V", "1a", 0.015, 0.4387, 0.3085], ["V", "1a", 0.4881, 0.518, 0.0043], ["V", "1a", 0.4921, 0.9004, 0.7487], ["V", "1a", 0.5125, 0.9464, 0.2974], ["V", "1a", 0.9737, 0.4008, 0.7531], ["O", "1a", 0.1688, 0.3763, 0.0559], ["O", "1a", 0.1936, 0.0775, 0.7533], ["O", "1a", 0.1913, 0.7023, 0.3615], ["O", "1a", 0.3196, 0.2003, 0.3568], ["O", "1a", 0.3198, 0.5905, 0.7665], ["O", "1a", 0.3652, 0.8663, 0.0738], ["O", "1a", 0.6125, 0.8921, 0.5452], ["O", "1a", 0.6855, 0.5718, 0.214], ["O", "1a", 0.6912, 0.205, 0.8753], ["O", "1a", 0.7866, 0.7033, 0.8727], ["O", "1a", 0.8173, 0.0774, 0.2367], ["O", "1a", 0.877, 0.4009, 0.546]], "relaxed_in": "r²SCAN+U (U = 1 eV on V)", "starting_structure": "a calculated one from the Materials Project"}, "ground_state": {"method": "r²SCAN+U", "program": "dft", "energy_above_hull_meV_per_atom": 58, "band_gap_eV": 0.8, "magnetic_order": "ferromagnetic", "kind_of_order_is_decided_in_this_method": false}, "notes_on_the_results": {"notes": ["With 2% less and more volume (steps of 0.02 in ln V), and the shape and atoms relaxed, in the same magnetic order, the pressure changes by +2.59 and −2.37 GPa, which is a bulk modulus of 124 GPa. Each 1% of volume changes a by 0.26%, b by 0.28% and c by 0.44%, and the angles too.", "The r²SCAN+U gap changes by −39 meV when squeezed and by +40 meV when stretched, so dE/d ln V is 1.97 eV and dE/dP is −15.8 meV per GPa.", "The least direct gap is given no slope, since the cell folds the bands of a smaller one.", "The integral of the spin density's size, which is 0.23 μB per atom, changes by −0.48% when squeezed and by +0.46% when stretched, so d ln m/d ln V is 0.23. The net moment doesn't change.", "The remaining notes are on the crystal's structure and ground state.", "Another structure of this formula, one from the Materials Project in space group C2, lies 18 meV per atom below the crystal.", "The magnetic order is undecided, since the lowest states are too close to rank with confidence.", "The gap depends on the order: in r²SCAN+U and on the same k-points, another state, with opposed spins and no net moment, has a gap that is 0.18 eV wider."]}, "run_times": {"this_property": ["r²SCAN+U relaxation in a fixed cell, 9 runs (18 atoms, 192 k-points, spin-polarised): from 70 s (2 steps) to 3.1 min (8 steps) on 16 vCPUs (AMD EPYC), summing to 20 min.", "r²SCAN+U single point with band energies, 3 runs (18 atoms, 192 k-points, spin-polarised): from 42 s (bands at 78 k-points) to 54 s (bands at 99 k-points) on 16 vCPUs (AMD EPYC), summing to 2.4 min.", "Together these used 5.9 vCPU-hours."]}}